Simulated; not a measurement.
{"formula": "LaNiRhIn2", "space_group": "P4/nmm", "property": "electric field gradients and quadrupole couplings", "method": {"name": "r²SCAN", "program": "our DFT code", "known_error": "In our tests on 74 crystals, 83 quadrupole couplings of various elements lay typically 10% from the measured ones, and within 25% four times in five, though small ones can be far off."}, "notes": ["The gradients are for atoms at rest. Vzz is the tensor's principal value of largest size. A coupling is the size of eQVzz/h, for the isotope's tabulated quadrupole moment Q (Stone, IAEA, INDC(NDS)-0833, 2021). A site's number counts its element's sites in the structure's order.", "Spin–orbit coupling is left out, which can move the gradients at and beside In. In our tests it moved some heavy elements' by next to nothing, and Bi's in Bi₂Se₃ by over half.", "The gradient at Ni is less sure than the known error says. In our repeats of gradients over 0.3 × 10²¹ V/m² that passed our other checks, our DFT code's and VASP's sizes differed by over a quarter at 17 of 48 sites of Ni and 12 of 44 of Ir, against 4% of all others."], "caution": "Some of these results are doubtful; see the notes after them.", "structure": {"origin_choice": 2, "cell": {"a": 4.573, "c": 10.118}, "sites": [["La", "2c", 0.25, 0.25, 0.2328], ["Ni", "2c", 0.25, 0.25, 0.6199], ["Rh", "2a", 0.75, 0.25, 0], ["In", "2b", 0.75, 0.25, 0.5], ["In", "2c", 0.25, 0.25, 0.8659]], "relaxed_in": "r²SCAN", "starting_structure": "a calculated one from the Open Quantum Materials Database"}, "values": {"sites": {"La": {"Vzz_1e21_V_per_m2": -2.16, "asymmetry": 0.0, "isotope": "139La", "quadrupole_coupling_size_MHz": 10.8, "highest_NQR_line_MHz": 2.31}, "Ni": {"Vzz_1e21_V_per_m2": -0.86, "asymmetry": 0.0, "isotope": "61Ni", "quadrupole_coupling_size_MHz": 3.38, "highest_NQR_line_MHz": 1.69}, "Rh": {"Vzz_1e21_V_per_m2": 5.4, "asymmetry": 0.0}, "In1": {"Vzz_1e21_V_per_m2": 1.24, "asymmetry": 0.0, "Vzz_axis": "along c", "isotope": "115In", "quadrupole_coupling_size_MHz": 23.1, "highest_NQR_line_MHz": 3.85}, "In2": {"Vzz_1e21_V_per_m2": -7.59, "asymmetry": 0.0, "Vzz_axis": "along c (towards a neighbouring Ni)", "isotope": "115In", "quadrupole_coupling_size_MHz": 142, "highest_NQR_line_MHz": 23.6}}}, "ground_state": {"method": "r²SCAN", "program": "our DFT code", "energy_above_hull_meV_per_atom": 97, "magnetic_order": "none"}, "notes_on_the_results": {"notes": ["By Löwdin's projections, In1's p orbital along the axis of Vzz holds 0.79 electrons, and the two across it 0.76 each on average; In2's p orbital along the axis of Vzz holds 0.81 electrons, and the two across it 0.71 each on average. These counts move charge from anions to cations, so they compare only between sites with like neighbours, and to about 0.03 electron. In our tests an imbalance of under 0.2 electron followed the gradient poorly.", "At La, Ni and Rh, a coarser mesh of k-points may change the gradient by up to a quarter, or by 0.04 × 10²¹ V/m² where it is small."]}, "run_times": {"this_property": ["Our DFT code, r²SCAN single point with electric field gradients, 2 runs (10 atoms): 15 s (968 k-points) and 33 s (1,960 k-points) on 16 vCPUs.", "Our DFT code, r²SCAN single point (10 atoms, 432 k-points): 39 s on 4 vCPUs (Intel Xeon).", "Together these used 15 vCPU-minutes."]}}